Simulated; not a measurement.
{"conductor": "RhAl (CsCl type)", "space_group": "Pm-3m (221)", "shape": "a free-standing (110) film", "atoms_in_the_bare_cut's_repeat": "Al3Rh3", "cover_on_the_upper_face": "O", "nominal_thickness_nm_at_r²SCAN's_lattice": 0.63, "series": ["The (110) films of RhAl (CsCl type), with O on the upper face", "Covers on the 0.63 nm (110) film of RhAl (CsCl type)"], "about": "The ballistic conductance counts the channels that are open along the current, with the atoms at rest. It's the most that this perfect periodic structure could pass, with ideal contacts, and isn't a resistivity: a real line conducts far less once it's longer than a mean free path, and roughness can scatter its surface's states most.", "method": "Plane-wave PAW DFT in VASP, in r²SCAN, PBEsol and RPBE, at 450 eV, with the datasets O, Al and Rh_pv, about 13 Å of vacuum and no dipole correction. The structure is r²SCAN's, and in PBEsol and RPBE it's scaled evenly to that method's own bulk volume, without being relaxed again. The self-consistent run, which gives the work function, has a Gaussian smearing of 0.06 eV, and k-points that span 60 Å or more. In its fixed potential we took the bands and their slopes at 509 k-points in r²SCAN, on a mesh that is 2 times as fine near the Fermi level. Our own script then continued each level linearly across its cell of that mesh, found the chemical potential at 300 K, and averaged the number of open channels over the electrons' energies. The bulk's values are calculated likewise, along the same direction. The nominal thickness is that of a layer that holds the conductor's atoms at the bulk's mean volume for an atom. The adsorption energy is over the bare film and half of a molecule of O2, at 0 K and with no zero-point energy, so a negative one binds. 1 fΩ m² is 10⁻¹⁵ Ω m², and one quantum is 77.5 µS.", "structure_found_by": "It's a flat cut through the crystal. It keeps r²SCAN's bulk lattice along its plane, in the shortest repeat. PBEsol relaxed all its atoms, both as cut and from a shaken start with no symmetry. The shaken one ended no lower, to within 4 meV, so r²SCAN then relaxed the other. Longer repeats and other packings weren't searched, so it needn't be the lowest form, and a real film might reconstruct or break up. One O atom in each repeat was then set on the upper face at 6 places in turn, and the whole film was shaken and relaxed in PBEsol. Those ended up to 1.06 eV apart, and r²SCAN relaxed the lowest, in any symmetry that it nearly had and that cost it no energy. Other coverages, other orders and starts beneath the face weren't tried. The cover has one atom in each repeat of the bare film, or 8.0 per nm². It's perfectly ordered, so it changes the bands but scatters nothing. Its atoms lie 3.0 Å apart, in rows that are 4.2 Å apart and run at 0° to [001] and 90° to [1-10]. r²SCAN's relaxation has 0.1 eV of smearing, and k-points that span 40 Å or more. With those it also tried a start with parallel moments and one with mixed signs. No moment of 0.1 μB stayed that lowers the cell by 3 meV, so the final runs start with no spin.", "tests": "Our sums gave free electrons' exact conductance within 1% in one, two and three dimensions, but they can miscount at a node or a small gap, usually upwards, unless the mesh there is very fine. Several metals' bulk conductances are within about 1% of those that a second code, our DFT code, gave by another method, and CoSi's and CuAl2's within 3%. A finer mesh moved most tested bulks' by at most about 1%. In seven films, of Cu, Ru, Mo, NiAl, MoP, CoSi and NbAs, a cutoff of 600 eV, 5 Å more vacuum, denser k-points or a finer mesh for the bands moved r²SCAN's conductance by at most 1.1%, its excess energy by 0.4% and its work function by 0.03 eV (0.7%). ", "lab_check": "The conductance hasn't been checked against measurements. The work functions missed our check, on 24 clean faces of ten elements, in films of 1.5 nm or more, against Derry, Kern and Worth's recommended values (as arXiv:1902.07811 quotes them). On average r²SCAN's were 0.28 eV (5.9%) off, PBEsol's 0.20 eV (4.2%) and RPBE's 0.41 eV (8.7%), mostly too low, where our mark was 5%. Their changes between faces were 38 to 43% off, against a mark of 35%, though about 89% had the right sign.", "results": {"r²SCAN": {"ballistic_conductance_along": {"[001]": {"in_quanta_of_2e2_over_h_per_nm_of_width": 5.48, "per_area_of_the_cross_section_per_fOhm_m2": 0.673, "the_bulk's_per_fOhm_m2": 0.469, "over_the_bulk's": 1.43, "over_the_bare_film's": 0.811, "quanta_with_the_chemical_potential_shifted_by_eV": {"-0.2": 5.73, "-0.1": 5.58, "+0.1": 5.52, "+0.2": 5.97}, "conductivity_over_the_bulk's_if_all_states_had_one_lifetime": 0.957}, "[1-10]": {"in_quanta_of_2e2_over_h_per_nm_of_width": 2.98, "per_area_of_the_cross_section_per_fOhm_m2": 0.366, "the_bulk's_per_fOhm_m2": 0.412, "over_the_bulk's": 0.89, "over_the_bare_film's": 0.564, "quanta_with_the_chemical_potential_shifted_by_eV": {"-0.2": 3.54, "-0.1": 3.16, "+0.1": 3.02, "+0.2": 3.24}, "conductivity_over_the_bulk's_if_all_states_had_one_lifetime": 0.306}}, "density_of_states_at_the_chemical_potential_per_eV_and_atom_of_the_conductor": 0.449, "the_bulk's_density_of_states": 0.217, "mean_of_the_two_faces'_work_functions_eV": 5.37, "adsorption_energy_eV_per_atom": -3.15}, "PBEsol": {"lengths_scaled_by": 0.9982, "ballistic_conductance_along": {"[001]": {"in_quanta_of_2e2_over_h_per_nm_of_width": 5.7, "per_area_of_the_cross_section_per_fOhm_m2": 0.7, "the_bulk's_per_fOhm_m2": 0.482, "over_the_bulk's": 1.45, "over_the_bare_film's": 0.83, "quanta_with_the_chemical_potential_shifted_by_eV": {"-0.2": 6.43, "-0.1": 5.79, "+0.1": 5.87, "+0.2": 6.06}, "conductivity_over_the_bulk's_if_all_states_had_one_lifetime": 0.939}, "[1-10]": {"in_quanta_of_2e2_over_h_per_nm_of_width": 3.1, "per_area_of_the_cross_section_per_fOhm_m2": 0.381, "the_bulk's_per_fOhm_m2": 0.423, "over_the_bulk's": 0.901, "over_the_bare_film's": 0.567, "quanta_with_the_chemical_potential_shifted_by_eV": {"-0.2": 3.72, "-0.1": 3.19, "+0.1": 3.09, "+0.2": 3.19}, "conductivity_over_the_bulk's_if_all_states_had_one_lifetime": 0.305}}, "density_of_states_at_the_chemical_potential_per_eV_and_atom_of_the_conductor": 0.498, "the_bulk's_density_of_states": 0.233, "mean_of_the_two_faces'_work_functions_eV": 5.39, "adsorption_energy_eV_per_atom": -3.0}, "RPBE": {"lengths_scaled_by": 1.0138, "ballistic_conductance_along": {"[001]": {"in_quanta_of_2e2_over_h_per_nm_of_width": 5.38, "per_area_of_the_cross_section_per_fOhm_m2": 0.651, "the_bulk's_per_fOhm_m2": 0.479, "over_the_bulk's": 1.36, "over_the_bare_film's": 0.819, "quanta_with_the_chemical_potential_shifted_by_eV": {"-0.2": 6.16, "-0.1": 5.63, "+0.1": 5.59, "+0.2": 5.78}, "conductivity_over_the_bulk's_if_all_states_had_one_lifetime": 0.881}, "[1-10]": {"in_quanta_of_2e2_over_h_per_nm_of_width": 2.87, "per_area_of_the_cross_section_per_fOhm_m2": 0.348, "the_bulk's_per_fOhm_m2": 0.42, "over_the_bulk's": 0.828, "over_the_bare_film's": 0.525, "quanta_with_the_chemical_potential_shifted_by_eV": {"-0.2": 3.66, "-0.1": 3.16, "+0.1": 3.03, "+0.2": 3.12}, "conductivity_over_the_bulk's_if_all_states_had_one_lifetime": 0.277}}, "density_of_states_at_the_chemical_potential_per_eV_and_atom_of_the_conductor": 0.506, "the_bulk's_density_of_states": 0.254, "mean_of_the_two_faces'_work_functions_eV": 5.18, "adsorption_energy_eV_per_atom": -2.65}}, "agreement_on_the_conductance_per_area": {"[001]": {"range_across_methods_as_percent_of_their_mean": 7, "it_is": "above the bulk's in every method"}, "[1-10]": {"range_across_methods_as_percent_of_their_mean": 9, "it_is": "below the bulk's in every method"}}, "inside_the_film": {"about": "In r²SCAN. The shares of the conductance along [001] weigh each state by its projections on the atoms' spheres, which favour d orbitals.", "layers": 3, "spacings_of_the_top_layers_in_the_bulk_and_here_A": [[2.105, 2.16], [2.105, 2.061]], "the_cover": {"atoms_per_nm2": 8.0, "height_over_the_conductor's_highest_atom_A": 0.88, "bonds_within_1.25_times_its_shortest_A": {"Al": [1.78, 1.78], "Rh": [2.21]}, "percent_of_the_conductance": 6.6}, "percent_of_the_conductance_by_layer_from_the_top": [["AlRh", 35.5], ["AlRh", 30.4], ["AlRh", 27.4]]}, "structure_in_r²SCAN": {"repeat_A": [[2.9774, 0.0, 0.0], [0.0, 4.2107, 0.0]], "currents'_directions": {"[001]": [1.0, 0.0, 0.0], "[1-10]": [0.0, 1.0, 0.0]}, "atoms_A": [["Al", 1.599, 2.059, 7.513], ["Rh", 0.111, -0.035, 7.549], ["Al", 1.599, -0.082, 9.545], ["Rh", 0.111, 2.051, 9.64], ["Al", 1.599, 2.108, 12.0], ["Rh", 0.111, -0.033, 11.504], ["O", 0.111, 1.701, 12.878]]}, "run_times": ["r²SCAN relaxation of a bulk crystal, in VASP, 2 runs (2 atoms): 19 to 41 s each on 16 vCPUs (AMD EPYC, Intel Xeon).", "r²SCAN bands of a bulk crystal, in VASP (2 atoms): 330 s on 16 vCPUs (AMD EPYC).", "PBEsol relaxation of a bulk crystal, in VASP, 2 runs (2 atoms): 8 to 13 s each on 16 vCPUs (AMD EPYC).", "PBEsol bands of a bulk crystal, in VASP (2 atoms): 99 s on 16 vCPUs (AMD EPYC).", "RPBE relaxation of a bulk crystal, in VASP, 2 runs (2 atoms): 7 to 17 s each on 16 vCPUs (Intel Xeon).", "RPBE bands of a bulk crystal, in VASP (2 atoms): 109 s on 16 vCPUs (AMD EPYC).", "PBEsol relaxation of a film, in VASP, 9 runs (6 to 7 atoms): 52 to 1,066 s each on 16 vCPUs (AMD EPYC, Intel Xeon).", "r²SCAN relaxation of a film, in VASP, 2 runs (6 to 7 atoms): 151 to 289 s each on 16 vCPUs (AMD EPYC).", "r²SCAN single point of a film, in VASP, 5 runs (6 to 7 atoms): 124 to 337 s each on 16 vCPUs (AMD EPYC).", "r²SCAN bands of a film, in VASP, 2 runs (6 to 7 atoms): 841 to 1,003 s each on 16 vCPUs (AMD EPYC, Intel Xeon).", "r²SCAN single point of a bulk crystal, in VASP (2 atoms): 133 s on 16 vCPUs (Intel Xeon).", "PBEsol bands of a film, in VASP, 2 runs (6 to 7 atoms): 495 to 621 s each on 16 vCPUs (Intel Xeon).", "PBEsol single point of a bulk crystal, in VASP (2 atoms): 116 s on 16 vCPUs (Intel Xeon).", "RPBE bands of a film, in VASP, 2 runs (6 to 7 atoms): 509 to 813 s each on 16 vCPUs (AMD EPYC, Intel Xeon).", "RPBE single point of a bulk crystal, in VASP (2 atoms): 53 s on 16 vCPUs (Intel Xeon).", "r²SCAN relaxation of a molecule, in VASP, 2 runs (2 atoms): 24 to 63 s each on 16 vCPUs (AMD EPYC).", "r²SCAN single point of a molecule, in VASP (2 atoms): 34 s on 16 vCPUs (AMD EPYC).", "PBEsol single point of a film, in VASP (6 atoms): 66 s on 16 vCPUs (AMD EPYC).", "PBEsol relaxation of a molecule, in VASP, 2 runs (2 atoms): 14 to 30 s each on 16 vCPUs (AMD EPYC).", "PBEsol single point of a molecule, in VASP (2 atoms): 14 s on 16 vCPUs (AMD EPYC).", "RPBE single point of a film, in VASP (6 atoms): 90 s on 16 vCPUs (AMD EPYC).", "RPBE relaxation of a molecule, in VASP, 2 runs (2 atoms): 17 to 28 s each on 16 vCPUs (AMD EPYC).", "RPBE single point of a molecule, in VASP (2 atoms): 13 s on 16 vCPUs (AMD EPYC)."]}